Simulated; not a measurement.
{"formula": "ZnS", "space_group": "P3m1", "property": "Bader charges", "method": {"name": "r²SCAN, with Bader's analysis of the density", "program": "our DFT code", "known_error": "In our tests on over 100 crystals, our DFT code's and VASP's mean charges of an element differed by 0.01 e in the median, and by about 0.3 e at most, in perchlorates, where our DFT code's match a calculation with all the electrons."}, "notes": ["A Bader charge is not an oxidation state: in a salt it's usually smaller, and in an alloy it also counts how the atoms share the space.", "Our own script averages the atoms' charges, and gives any maximum of the density on a bond between two like atoms of a non-metal or metalloid to those atoms.", "The remaining notes are on the crystal's structure and ground state.", "The gap in r²SCAN is typically 20 to 30% too narrow, by our tests."], "values": {"mean_charges_e": {"Zn": 0.97, "S": -0.97}, "mean_basin_volumes_Å3": {"Zn": 13.1, "S": 26.0}}, "structure": {"cell": {"a": 3.81, "c": 43.599}, "sites": [["Zn", "1a", 0, 0, 0], ["Zn", "1a", 0, 0, 0.1429], ["Zn", "1a", 0, 0, 0.2859], ["Zn", "1a", 0, 0, 0.5001], ["Zn", "1a", 0, 0, 0.7143], ["Zn", "1b", "1/3", "2/3", 0.2144], ["Zn", "1b", "1/3", "2/3", 0.4286], ["Zn", "1b", "1/3", "2/3", 0.5716], ["Zn", "1b", "1/3", "2/3", 0.7857], ["Zn", "1b", "1/3", "2/3", 0.9287], ["Zn", "1c", "2/3", "1/3", 0.0715], ["Zn", "1c", "2/3", "1/3", 0.3573], ["Zn", "1c", "2/3", "1/3", 0.643], ["Zn", "1c", "2/3", "1/3", 0.8572], ["S", "1a", 0, 0, 0.0894], ["S", "1a", 0, 0, 0.2324], ["S", "1a", 0, 0, 0.4465], ["S", "1a", 0, 0, 0.6608], ["S", "1a", 0, 0, 0.9465], ["S", "1b", "1/3", "2/3", 0.1608], ["S", "1b", "1/3", "2/3", 0.3751], ["S", "1b", "1/3", "2/3", 0.5181], ["S", "1b", "1/3", "2/3", 0.7322], ["S", "1b", "1/3", "2/3", 0.8751], ["S", "1c", "2/3", "1/3", 0.0179], ["S", "1c", "2/3", "1/3", 0.3037], ["S", "1c", "2/3", "1/3", 0.5894], ["S", "1c", "2/3", "1/3", 0.8036]], "relaxed_in": "r²SCAN", "starting_structure": "a calculated one from the Materials Project"}, "ground_state": {"method": "r²SCAN", "program": "our DFT code", "energy_above_hull_meV_per_atom": 0, "magnetic_order": "none"}, "run_times": {"this_property": ["Our DFT code, r²SCAN single point with Bader charges (28 atoms, 100 k-points): 18 s on 16 vCPUs (AMD EPYC)."]}}